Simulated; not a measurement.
{"material": "amorphous Sn₇₃Ga₁₇In₁₀ oxide", "nominal_atomic_percent": {"Ga": 5.93, "In": 3.49, "O": 65.1, "Sn": 25.48}, "how_its_cells_were_made": "The learned potential PET-MAD-S 1.6 cooled 6 melts of about 101 atoms (starting temperature 3200 to 3700 K) at 71 to 240 K/ps, with its pressure corrected to DFT's, to 45% of their starting temperature, and then to 300 K in a few ps. VASP, in r²SCAN+rVV10 without spin, then relaxed each glass's atoms and volume at 0 K. Springs kept the hot anions from pairing. So fast a quench leaves more disorder than a real glass has, and the composition may really crystallise or unmix.", "cell": "Number 6 of 6. One cell's values scatter about the glass's.", "atoms_in_the_cell": {"Ga": 6, "In": 4, "O": 67, "Sn": 26}, "structure": {"method": "A learned potential's quench, last relaxed in r²SCAN+rVV10 by our DFT code.", "cubic_cell_side_angstrom": 11.036, "positions_angstrom": {"Ga": [[1.58, 8.68, 2.69], [8.99, 4.88, 4.27], [10.34, 9.18, 10.98], [4.88, 1.92, 7.31], [6.42, 7.49, 5.4], [9.52, 5.42, 8.53]], "In": [[3.53, 5.83, 10.23], [3.45, 9.4, 5.09], [9.15, 4.17, 0.97], [4.3, 4.98, 7.0]], "O": [[5.16, 0.64, 1.46], [1.9, 1.67, 8.84], [3.72, 6.62, 8.25], [1.53, 10.0, 4.05], [2.76, 9.85, 1.61], [7.38, 10.61, 4.02], [4.06, 4.77, 4.87], [5.55, 9.12, 5.58], [9.82, 9.48, 9.13], [5.81, 3.46, 7.18], [3.35, 2.42, 6.34], [7.63, 1.19, 2.05], [2.12, 7.54, 5.94], [2.54, 4.18, 0.05], [3.25, 7.95, 3.41], [5.6, 5.56, 9.91], [0.89, 2.05, 5.7], [0.58, 7.31, 3.5], [4.73, 2.74, 3.35], [3.44, 10.34, 9.71], [0.8, 8.37, 0.91], [2.01, 1.74, 3.34], [0.0, 3.19, 0.52], [9.29, 9.0, 2.92], [3.26, 3.85, 8.58], [9.41, 3.25, 5.23], [9.94, 4.1, 2.87], [10.31, 5.92, 5.24], [5.32, 0.1, 7.18], [8.63, 6.53, 3.32], [4.79, 5.48, 1.8], [9.8, 1.52, 9.89], [8.03, 1.3, 7.18], [8.33, 4.35, 7.82], [9.93, 5.32, 10.36], [8.23, 6.97, 8.58], [0.18, 3.95, 8.44], [10.67, 6.81, 7.8], [10.57, 1.42, 2.33], [6.42, 1.66, 5.26], [10.5, 9.01, 5.93], [1.66, 8.71, 8.87], [5.82, 6.73, 3.84], [9.77, 10.68, 0.88], [7.05, 0.21, 9.94], [5.9, 6.41, 6.81], [1.92, 5.04, 6.64], [0.86, 10.55, 10.43], [5.71, 8.64, 9.36], [3.66, 7.56, 0.4], [8.21, 7.82, 5.75], [5.04, 2.97, 0.21], [6.91, 3.81, 2.34], [1.43, 4.18, 4.03], [7.72, 5.82, 0.81], [4.75, 1.49, 9.15], [1.53, 6.28, 9.78], [7.94, 9.86, 7.47], [7.24, 4.62, 4.98], [2.3, 1.44, 0.55], [10.91, 0.2, 7.52], [9.02, 8.01, 0.12], [6.31, 8.49, 1.68], [2.29, 10.5, 6.59], [4.26, 0.05, 3.87], [7.63, 3.22, 10.87], [9.99, 0.57, 4.58]], "Sn": [[0.7, 4.53, 10.28], [10.89, 2.59, 3.96], [5.7, 4.66, 3.65], [1.71, 6.95, 7.86], [5.34, 10.52, 9.11], [3.21, 0.63, 2.18], [8.07, 7.59, 1.71], [6.94, 10.79, 5.99], [9.13, 11.01, 2.8], [6.62, 1.58, 0.3], [1.62, 10.72, 8.5], [0.06, 1.19, 0.35], [2.37, 9.0, 10.83], [3.34, 2.51, 10.19], [7.71, 3.17, 6.41], [6.21, 4.58, 0.57], [1.28, 5.99, 4.89], [9.31, 8.32, 7.53], [6.28, 6.95, 8.66], [0.49, 10.83, 5.6], [6.0, 1.04, 3.37], [4.72, 7.48, 2.19], [9.06, 0.29, 8.59], [1.6, 3.08, 7.37], [3.06, 3.0, 4.44], [9.79, 7.77, 4.44]]}}, "density": {"method": "The volume that VASP's r²SCAN+rVV10 gave after the learned potential's quench.", "known_error": "It was 4% from the measured density (root mean square) in 45 oxide glasses and dense films.", "g_per_cm3": 6.22}, "thermal_conductivity": {"method": "Calculated by the harmonic theory of Allen and Feldman, in r²SCAN+rVV10 without spin, by our plane-wave PAW DFT code. That relaxed the cell's atoms again at its volume, to 0.003 eV/Å, and found its force constants by perturbation theory, at 500 eV and Γ. They were interpolated to 4×4×4 wavevectors, with the long-ranged forces of the Born charges. A mode's diffusivity sums its couplings to the others by the heat flux, and we gave that sum's delta function a Gaussian's standard deviation of 1.1 meV, which is four spacings of the lower half of the modes. The modes have Bose–Einstein statistics, and the structure is frozen at every temperature. Anharmonicity, the long free paths of sound waves, any electrons' heat and a film's interfaces are left out.", "known_error": "It usually reads low, and it failed its check on films. For about 55 bulk oxide glasses at room temperature, it gave a median 0.8 of the measured value, and 0.65 to 1.1 for eight in ten. About a quarter of those were measured as diffusivities, which we multiplied by our own heat capacities. For 19 oxide and nitride films the median was 0.8 too, but that range was 0.5 to 1.6, and it predicted the changes between one laboratory's films no better than assuming none. In–Zn and In–Ga–Zn oxides read 0.45 to 0.75, and no oxide of Hf or Zr could be checked. Other temperatures are nearly unchecked, and the cold values can be much lower still, as Si₃N₄'s was at 100 K.", "at_300_k_w_per_m_k": 0.761, "along_x_y_and_z_at_300_k_w_per_m_k": [0.765, 0.742, 0.777], "by_temperature_w_per_m_k": {"100 K": 0.416, "150 K": 0.551, "200 K": 0.646, "250 K": 0.713, "300 K": 0.761, "400 K": 0.821, "500 K": 0.854, "600 K": 0.873}}, "dielectric_response": {"method": "Perturbation theory in r²SCAN+rVV10 by our DFT code, on a shifted 2×2×2 mesh, with the ions' part from the harmonic modes at Γ. One soft mode can dominate that part in a cell.", "known_error": "These weren't themselves checked against measurements. In 356 oxide cells both constants were a median 2% above those of a method in VASP, whose static constant erred by about 25% against measured oxides. That one was 1.6 to 1.8 times too high for five of nine films with much La or Zr, and only 0.4 to 0.6 of the four highest measured constants, those of Nb₂O₅, SrTa₂O₆, LaLuO₃ and a bismuth borate.", "electronic_dielectric_constant": 4.13, "static_dielectric_constant": 14.4, "mean_born_charges_e": {"Ga": 3.08, "In": 3.38, "O": -2.04, "Sn": 4.04}}, "notes_on_the_results": {"remarks": ["1 of the 6 melts showed Bragg peaks at first, and ended amorphous only when cooled again, faster."]}, "run_times": ["r²SCAN+rVV10 relaxation, perturbation theory with a field and Allen–Feldman sums in our DFT code (103 atoms): 763 s on 16 vCPUs (AMD EPYC)."]}